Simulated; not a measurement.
{"formula": "Mn6Sn2CN", "space_group": "P4/mmm", "property": "altermagnetism and spin splitting", "method": {"name": "r²SCAN", "program": "The DFT code and BoltzTraP2 26.3.1", "known_error": "Its classing of a given order agreed with a second analysis for all 137 antiferromagnets in our tests, and r²SCAN overstated the largest splitting by 40% in the one metal that we set against photoemission (Yang et al., arXiv:2405.12575)."}, "notes": ["The remaining notes are on the crystal's structure and ground state.", "A non-collinear magnetic order, of which none was calculated, may be lower.", "r²SCAN can give a metal moments that are too large, or that the real one lacks, and can choose the wrong order.", "r²SCAN's large moments on Mn made several metals' volumes over 5% too large in our tests."], "caution": "The crystal's structure or ground state is in some doubt; see the notes after the results.", "structure": {"cell": {"a": 4.158, "c": 8.027}, "sites": [["Mn", "2e", 0, 0.5, 0.5], ["Mn", "2f", 0, 0.5, 0], ["Mn", "2g", 0, 0, 0.2496], ["Sn", "2h", 0.5, 0.5, 0.2469], ["C", "1a", 0, 0, 0], ["N", "1b", 0, 0, 0.5]], "relaxed_in": "r²SCAN", "starting_structure": "a calculated one, made by putting other elements into a structure from the Materials Project or the Crystallography Open Database and relaxing it with the learned potential PET-OMat"}, "values": {"is_altermagnet": true, "largest_spin_moment_within_a_sphere_μB": 3.34, "wave_type": "d", "mean_splitting_in_the_top_1_eV_of_filled_states_eV": 0.404, "mean_splitting_in_the_bottom_1_eV_of_empty_states_eV": 0.15, "largest_splitting_in_those_filled_states_eV": 1.496, "largest_spin_polarisation_of_a_current_percent": 24, "is_clearly_below_other_sorts_of_order": null, "best_other_order_less_best_altermagnet_meV_per_magnetic_atom": 24}, "ground_state": {"method": "r²SCAN", "program": "dft", "energy_above_hull_meV_per_atom": 0, "magnetic_order": "antiferromagnetic"}, "notes_on_the_results": {"notes": ["In the calculated order, spins are opposed in half of the Mn2–Mn3 pairs at 2.89 Å and in half of the Mn1–Mn3 pairs at 2.89 Å. An element's sites are numbered as they come in the structure. The real crystal's pattern can be another.", "It is an altermagnet, of d-wave type. No translation or inversion takes one spin's atoms to the other's, but a fourfold rotoinversion does. So the two spins' bands are split, with a sign that changes across two surfaces through Γ. Of the orders that were searched, the best that isn't an altermagnet lies 24 meV per Mn higher. That compares the best order of each sort on the structure and k-points of the search's rougher runs, and so leaves out what each gains by relaxing. An order that alternates from cell to cell is no altermagnet. For each of the 5 distinct ways to double the cell, the one that is most like this order was also run, with no atom moved from this order's own relaxed structure. The lowest of those, which alternates across the (001) planes, lies 52 meV per Mn higher. The energy that is given for the best other order counts the lowest of the doubled cells too.", "The splittings leave out spin–orbit coupling, and are between each band and the same band of the other spin at its k-point. A mean splitting is over a mesh of 1,009 k-points that is skewed to keep off the planes where symmetry allows no splitting. The largest splitting found in the top 1 eV of the filled states is 1.50 eV, between −1.50 and −0.01 eV from the Fermi level, at a point near k = (0.47, 0.03, 0.02). Bands are paired in order of energy, which understates a splitting where they cross. By BoltzTraP2, at 300 K and with one relaxation time for both spins, a current is polarised by up to 24%, one way along [0 1 0] and the other way along [1 0 0]. Here k is in the reciprocal axes of the conventional cell.", "The remaining notes are on the crystal's structure and ground state.", "In its magnetic order, a distortion shifts atoms by up to 0.09 Å, which is averaged out in the structure that is given."]}, "run_times": {"this_property": ["r²SCAN single point with band energies (10 atoms, 600 k-points, bands at 504 k-points, spin-polarised): 45 s on 16 vCPUs (AMD EPYC).", "BoltzTraP2, band interpolation and Boltzmann transport for one spin (10 atoms, 7 bands, 255 irreducible k-points): 3 s on 16 vCPUs (AMD EPYC).", "r²SCAN single point, 6 runs (spin-polarised): from 17 s (10 atoms, 512 k-points) to 51 s (20 atoms, 256 k-points) on 16 vCPUs (AMD EPYC), summing to 3.2 min.", "Together these used 64 vCPU-minutes."]}}